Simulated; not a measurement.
{"formula": "GdYO2Br2", "space_group": "P4mm", "property": "refractive index and optical absorption", "method": {"name": "r²SCAN+rVV10 by independent particles, moved to HSE06's gap, without excitons, local fields, phonons or spin–orbit coupling", "program": "dft", "known_error": "We have no test on magnets, and in our tests on 54 other crystals with direct gaps over 1.2 eV, it missed the refractive index measured below the gap by 3% on average."}, "notes": ["In a magnet one shift for all transitions is crude, and those within an ion's own shell, which colour many such crystals, are missing. Local fields would lower the index and the absorption most for light polarised perpendicular to its layers. In our tests on four layered semiconductors, that index less the one within the layers was 0.2 to 0.6 too high, so a large birefringence may be half the real one, and a small one many times too small or of the wrong sign. r²SCAN+rVV10 misplaces the f levels of Gd, so the transitions from or to them are unreliable.", "The remaining notes are on the crystal's structure and ground state.", "The gap in r²SCAN+rVV10 is typically 20 to 30% too narrow, by our tests.", "r²SCAN+rVV10 can choose the wrong magnetic order, or give one to a crystal that really has none."], "structure": {"cell": {"a": 3.857, "c": 8.168}, "sites": [["Gd", "1a", 0, 0, 0], ["Y", "1b", 0.5, 0.5, 0.2802], ["O", "2c", 0.5, 0, 0.1438], ["Br", "1a", 0, 0, 0.479], ["Br", "1b", 0.5, 0.5, 0.804]], "relaxed_in": "r²SCAN+rVV10", "starting_structure": "a calculated one from the Open Quantum Materials Database"}, "values": {"refractive_index_at_long_wavelengths": 1.98, "electronic_permittivity": 3.94, "refractive_index_at_589_nm": 2.02, "refractive_index_at_589_nm_by_polarisation": {"across c": 2.05, "along c": 1.96}, "birefringence_at_long_wavelengths": 0.086, "birefringence_at_589_nm": 0.091, "abbe_number": 39, "onset_of_direct_absorption_at_1_per_μm_eV": 5.74, "onset_above_band_gap_eV": 0.14, "onset_of_direct_absorption_at_10_per_μm_eV": 6.07, "direct_absorption_at_589_nm_per_μm": 0, "efficiency_of_an_ideal_solar_cell_0.5_μm_thick_by_direct_absorption_percent": 0.0}, "ground_state": {"method": "r²SCAN+rVV10", "program": "dft", "energy_above_hull_meV_per_atom": 1, "magnetic_order": "antiferromagnetic"}, "notes_on_the_results": {"notes": ["Every transition is moved up by 1.10 eV, which makes the least direct gap 5.59 eV, as in HSE06. That is also its band gap.", "The transition across r²SCAN+rVV10's least direct gap is weak: its Kane energy 2|p|²/m is 0.06 eV, as a mean over polarisations (0.00 across c and 0.17 along c). That is summed over the 2 transitions within about 0.03 eV of the lowest. The first transition at that point whose mean Kane energy is 1 eV or more lies 0.74 eV higher.", "The polarisations' onsets lie close together: their spread, from where one reaches 1 per μm to where all do, is 0.01 eV.", "Up to 13 eV, the mean ε₂, smoothed by 0.1 eV, has peaks of 1.4 at 6.3 eV, 6.6 at 7.9 eV and 7.2 at 10.0 eV.", "The onsets share the error of HSE06's gap. In our tests on crystals other than halides to which it gave 4 to 6 eV, HSE06 missed 14 measured band gaps by 0.4 eV on average, nearly always too narrow, and 28 edges of absorption by as much, either way."]}, "run_times": {"this_property": ["HSE06 single point with band energies (12 atoms, 32 k-points, bands at 1 k-point, spin-polarised): 37 s on 16 vCPUs (Intel Xeon).", "r²SCAN+rVV10 single point with independent-particle optics (12 atoms, 150 k-points, 75-point k-mesh for the optics, 136 bands, k·p interpolation between the k-points, spin-polarised): 4.6 min on 4 vCPUs (Intel Xeon).", "r²SCAN+rVV10 single point with independent-particle optics (12 atoms, 150 k-points, 1 k-point for the optics, 59 empty bands, spin-polarised): 2.8 min on 4 vCPUs (Intel Xeon).", "Together these used 39 vCPU-minutes."]}}